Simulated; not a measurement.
{"formula": "K2NbO2F3", "space_group": "Pnma", "property": "Bader charges", "method": {"name": "r²SCAN, with Bader's analysis of the density", "program": "our DFT code", "known_error": "In our tests on over 100 crystals, our DFT code's and VASP's mean charges of an element differed by 0.01 e in the median, and by about 0.3 e at most, in perchlorates, where our DFT code's match a calculation with all the electrons."}, "notes": ["Sites are numbered by element in the order of the structure's list, and are given only where an element's atoms differ by 0.05 e or more.", "A Bader charge is not an oxidation state: in a salt it's usually smaller, and in an alloy it also counts how the atoms share the space.", "Our own script averages the atoms' charges, and gives any maximum of the density on a bond between two like atoms of a non-metal or metalloid to those atoms.", "The remaining notes are on the crystal's structure and ground state.", "In a wide-gap oxide of Ti, V, Nb, Ta, Mo or W, the gap in r²SCAN is typically 0 to 15% below the measured edge of absorption, by our tests."], "structure": {"cell": {"a": 7.607, "b": 5.682, "c": 11.902}, "sites": [["K", "4c", 0.016, 0.25, 0.24], ["K", "4c", 0.1444, 0.25, 0.5824], ["Nb", "4c", 0.1398, 0.25, 0.9347], ["O", "4a", 0, 0, 0], ["O", "4c", 0.0473, 0.25, 0.7986], ["F", "4c", 0.2812, 0.25, 0.0947], ["F", "8d", 0.1712, 0.5127, 0.3988]], "relaxed_in": "r²SCAN", "starting_structure": "a measured one from the Crystallography Open Database"}, "values": {"mean_charges_e": {"K": 0.9, "Nb": 2.91, "O": -1.16, "F": -0.79}, "charges_of_unlike_sites_e": {"O1": -1.23, "O2": -1.1, "F1": -0.83, "F2": -0.77}, "mean_basin_volumes_Å3": {"K": 19.4, "Nb": 9.1, "O": 16.9, "F": 15.6}}, "ground_state": {"method": "r²SCAN", "program": "our DFT code", "energy_above_hull_meV_per_atom": 0, "magnetic_order": "none"}, "notes_on_the_results": {"notes": ["The remaining notes are on the crystal's structure and ground state.", "The crystal's relaxation began in space group Pna2_1 with 32 atoms in the primitive cell, and ended within 0.03 Å of the higher symmetry of space group Pnma."]}, "run_times": {"this_property": ["Our DFT code, r²SCAN single point with Bader charges (32 atoms, 80 k-points): 24 s on 16 vCPUs (AMD EPYC)."]}}